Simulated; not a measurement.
{"formula": "Sr2EuCu2NbO8", "space_group": "I4/mcm", "property": "band gap", "method": {"name": "HSE06, without phonons or spin–orbit coupling", "program": "dft", "known_error": "In our tests on 44 magnetic insulators of 3d metals, HSE06 missed the measured gap, mostly an edge of absorption, by 0.7 eV on average, and was usually too wide."}, "notes": ["The least direct gap is taken within one spin.", "HSE06 can hold up moments and open a false gap in a compound of more than divalent copper that is really a metal.", "Excitations within a partly filled d shell can absorb light far below this gap.", "HSE06 with spin–orbit coupling isn't set up here for magnets.", "Spin–orbit coupling, which is left out, splits a partly filled f shell, and may change this gap markedly.", "Coordinates of k are in the reciprocal axes of the conventional cell.", "The remaining notes are on the crystal's structure and ground state.", "r²SCAN puts Eu's filled 4f levels too high, which narrows the gap of a compound of divalent Eu or closes it, and its volume can be 5% too small. It also binds trivalent Eu too weakly, by about 0.6 eV for each Eu atom beyond its usual error, in our test against measurement.", "r²SCAN can choose the wrong magnetic order, or give one to a crystal that really has none."], "caution": "The crystal's structure or ground state is in some doubt; see the notes after the results.", "structure": {"cell": {"a": 5.461, "c": 23.326}, "sites": [["Sr", "8g", 0, 0.5, 0.0998], ["Eu", "4b", 0, 0.5, 0.25], ["Cu", "8f", 0, 0, 0.1796], ["Nb", "4c", 0, 0, 0], ["O", "8f", 0, 0, 0.0836], ["O", "8h", 0.1831, 0.6831, 0], ["O", "16l", 0.2487, 0.7487, 0.3146]], "relaxed_in": "r²SCAN", "starting_structure": "a calculated one from the Materials Project"}, "values": {"band_gap_eV": 2.6, "gap_type": "indirect", "valence_top_at": "zone-boundary point k = (0.5, 0, 0.5)", "conduction_bottom_at": "Γ", "least_direct_gap_eV": 2.65, "least_direct_gap_at": "zone-boundary point k = (0.5, 0, 0.5)", "band_gap_with_spin_orbit_eV": null}, "ground_state": {"method": "r²SCAN", "program": "dft", "energy_above_hull_meV_per_atom": 0, "band_gap_eV": 0.21, "magnetic_order": "ferrimagnetic", "kind_of_order_is_decided_in_this_method": false}, "notes_on_the_results": {"notes": ["Both edges belong to the majority spin.", "The remaining notes are on the crystal's structure and ground state.", "Its Eu has a moment of about 6 μB, which marks it as trivalent, or nearly so. The real trivalent ion has no moment in its ground state, since its orbital moment, which is left out here, cancels its spin. r²SCAN also puts its one empty majority-spin 4f level at or just above the Fermi level, which closes any real gap or makes it far too narrow.", "The magnetic order is undecided, since the states that were compared may fill their orbitals differently."]}, "run_times": {"this_property": ["HSE06 single point with band energies (28 atoms, 25 k-points, bands at 7 k-points, spin-polarised): 80 s on 16 vCPUs (AMD EPYC)."]}}